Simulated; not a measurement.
{"formula": "TiNb2Ge", "space_group": "Cmcm", "property": "Bader charges", "method": {"name": "r²SCAN, with Bader's analysis of the density", "program": "our DFT code", "known_error": "In our tests on over 100 crystals, our DFT code's and VASP's mean charges of an element differed by 0.01 e in the median, and by about 0.3 e at most, in perchlorates, where our DFT code's match a calculation with all the electrons."}, "notes": ["A Bader charge is not an oxidation state: in a salt it's usually smaller, and in an alloy it also counts how the atoms share the space.", "Our own script averages the atoms' charges, and gives any maximum of the density on a bond between two like atoms of a non-metal or metalloid to those atoms.", "Electrons between the atoms, as in an electride, count as an atom's unless the density has a maximum there."], "structure": {"cell": {"a": 3.521, "b": 19.228, "c": 4.083}, "sites": [["Ti", "4c", 0, 0.1939, 0.25], ["Nb", "4c", 0, 0.5688, 0.25], ["Nb", "4c", 0, 0.9395, 0.25], ["Ge", "4c", 0, 0.3295, 0.25]], "relaxed_in": "r²SCAN", "starting_structure": "a calculated one from the Alexandria database"}, "values": {"mean_charges_e": {"Ti": 1.27, "Nb": 0.16, "Ge": -1.59}, "mean_basin_volumes_Å3": {"Ti": 11.8, "Nb": 17.1, "Ge": 23.1}}, "ground_state": {"method": "r²SCAN", "program": "our DFT code", "energy_above_hull_meV_per_atom": 56, "magnetic_order": "none"}, "run_times": {"this_property": ["Our DFT code, r²SCAN single point with Bader charges (8 atoms, 640 k-points): 36 s on 4 vCPUs (AMD EPYC)."]}}